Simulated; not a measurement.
{"formula": "ZrV3O9", "space_group": "Cc", "property": "electronic permittivity and Born charges", "method": {"name": "HSE06 perturbation theory, with the ions held, on the structure from r²SCAN+U (U = 1 eV on V), in its magnetic order", "program": "dft", "known_error": "In our tests of HSE06 on 15 magnetic insulators, beside four in which it gave no value or didn't finish, the electronic permittivity was typically 6% from the measured one, and no crystal's mean error was much over 10%, except in two compounds of Eu, whose values were 20 and 51% too high."}, "notes": ["The indices and the reflectance, at normal incidence, hold well below the gap and above the vibrations, and the polarisability is by Clausius and Mossotti's relation. A single permittivity is a mean over directions, and the single index and the reflectance follow from the mean electronic permittivity. The principal indices are listed lowest first, and the birefringence is their spread.", "Tensors have x along a and y in the plane of a and b, and a Born tensor is that of the atom at its site's listed position, with a row for each direction of the field. An element's sites are numbered in the structure's order.", "The structure's stability wasn't tested in HSE06.", "The remaining notes are on the crystal's structure and ground state.", "r²SCAN+U can choose the wrong magnetic order, or give one to a crystal that really has none.", "A U can give moments to a compound with one d electron that really has none, as it does the metal SrVO₃, and VO₂, whose ions really pair."], "caution": "Some of these results are doubtful; see the notes after them.", "structure": {"cell": {"a": 14.614, "b": 7.177, "c": 10.494, "beta": 126.59}, "sites": [["Zr", "4a", 0, 0.2435, 0], ["V", "4a", 0.129, 0.4064, 0.8186], ["V", "4a", 0.2542, 0.0427, 0.7554], ["V", "4a", 0.3637, 0.3983, 0.6741], ["O", "4a", 0.0266, 0.3528, 0.8423], ["O", "4a", 0.0914, 0.4563, 0.1613], ["O", "4a", 0.145, 0.0805, 0.1013], ["O", "4a", 0.2009, 0.1934, 0.822], ["O", "4a", 0.2461, 0.4896, 0.5034], ["O", "4a", 0.3241, 0.1718, 0.6957], ["O", "4a", 0.3489, 0.1059, 0.3998], ["O", "4a", 0.4028, 0.4698, 0.3316], ["O", "4a", 0.4698, 0.3779, 0.655]], "relaxed_in": "r²SCAN+U (U = 1 eV on V)", "starting_structure": "a calculated one from the Alexandria database"}, "values": {"electronic_permittivity": 3.93, "refractive_index": 1.98, "principal_refractive_indices": [1.948, 1.991, 2.007], "birefringence": 0.059, "reflectance_below_the_gap": 0.108, "electronic_polarisability_Å3_per_formula_unit": 26.1, "electronic_permittivity_tensor": [[3.8, 0, 0.03], [0, 3.97, 0], [0.03, 0, 4.02]], "born_charges_e": [{"site": "Zr", "mean": 7.44, "tensor": [[7.61, 0.47, -1.59], [-1.21, 7.4, -0.74], [2.15, 1.15, 7.29]]}, {"site": "V1", "mean": 4.11, "tensor": [[4.73, -0.05, 0.03], [0.69, 3.68, -1.3], [-1.2, -0.84, 3.91]]}, {"site": "V2", "mean": 5.08, "tensor": [[4.86, -0.23, 0.71], [0.74, 5.9, 0.18], [-0.42, -0.22, 4.47]]}, {"site": "V3", "mean": 4.65, "tensor": [[4.65, 0.97, 0.03], [-0.46, 4.7, 0.53], [-1.02, -0.4, 4.58]]}, {"site": "O1", "mean": -2.6, "tensor": [[-4.87, -1.37, 1.64], [-1.46, -1.52, 0.71], [0.8, 0.28, -1.4]]}, {"site": "O2", "mean": -2.69, "tensor": [[-0.98, -0.08, 0.11], [0.2, -2.93, -2.13], [0.27, -2.92, -4.14]]}, {"site": "O3", "mean": -2.59, "tensor": [[-2.14, 1.27, -1.32], [2.13, -2.88, 2.45], [-1.67, 1.58, -2.74]]}, {"site": "O4", "mean": -2.01, "tensor": [[-2.38, 1.91, 0.5], [1.92, -2.8, -0.6], [1.0, -1.04, -0.84]]}, {"site": "O5", "mean": -1.56, "tensor": [[-1.0, 0.3, -0.98], [0.27, -1.03, 0.71], [-0.83, 1.04, -2.65]]}, {"site": "O6", "mean": -2.44, "tensor": [[-2.74, -2.52, 0.75], [-2.61, -3.68, 0.73], [1.47, 1.67, -0.88]]}, {"site": "O7", "mean": -2.6, "tensor": [[-2.22, -1.52, -1.43], [-1.7, -2.98, -2.27], [-1.54, -1.76, -2.6]]}, {"site": "O8", "mean": -2.44, "tensor": [[-0.85, 0.12, 0.12], [-0.13, -2.56, 1.96], [0.37, 2.69, -3.92]]}, {"site": "O9", "mean": -2.35, "tensor": [[-4.67, 0.93, 1.44], [1.34, -1.3, -0.65], [0.61, -0.14, -1.1]]}]}, "ground_state": {"method": "r²SCAN+U", "program": "dft", "energy_above_hull_meV_per_atom": 50, "magnetic_order": "ferromagnetic", "kind_of_order_is_decided_in_this_method": false}, "notes_on_the_results": {"notes": ["Where the gap without exact exchange is narrow or closed, as it is here, HSE06's electronic permittivity can be far off.", "The remaining notes are on the crystal's structure and ground state.", "The magnetic order is undecided, since the lowest states are too close to rank with confidence."]}, "run_times": {"this_property": ["HSE06 single point (26 atoms, 24 k-points, spin-polarised): 9.6 min on 16 vCPUs (AMD EPYC).", "HSE06 DFPT permittivity and Born charges with their ground state (26 atoms, 24 k-points, spin-polarised): 2.1 h on 32 vCPUs (AMD EPYC).", "Together these used 69 vCPU-hours."]}}